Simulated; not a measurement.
{"title": "N₂H₄(g) + H* → N₂H₃* + H₂(g), at a surface In atom on H-covered InN(0001)", "sort": "exchange with a surface group", "process": "epitaxy on InN from the vapour, or its doping, pretreatment or contamination", "equation": "N₂H₄(g) + H* → N₂H₃* + H₂(g)", "surface": "H-covered InN(0001): the face that ends in In. Three top atoms in four bear H. The site is two neighbouring top atoms (In and In), which each bear H. The step takes place at the first of those two atoms. In the equation, * marks a group on the surface.", "molecules": ["hydrazine"], "series": [{"series": "exchange with a surface group, as the reaction changes (crystal: InN; face: (0001); cover of the other sites: H; other atom's group: H; at a surface In atom, with one top atom in four uncovered)", "what_changes": "the reaction", "here": "N₂H₄(g) + H* → N₂H₃* + H₂(g)"}, {"series": "exchange with a surface group, as the crystal changes (reaction: N₂H₄(g) + H* → N₂H₃* + H₂(g); face: (0001); cover of the other sites: H; other atom's group: H)", "what_changes": "the crystal", "here": "InN, at a surface In atom, with one top atom in four uncovered"}], "method": {"slab": "The slab has 8 atomic layers, and was built at the bulk's r²SCAN+rVV10 lattice constants. Its lowest two layers are held, as is the underside's ending of H on three dangling bonds in four and BF₃ on the fourth. The top's reconstruction and cover were chosen, and weren't tested against others. For this record DFT relaxed all but the 45 held atoms of the slab's 126 (In₄₈B₃N₄₈H₁₈F₉), in a periodic cell of 12.25 by 12.25 Å at 120° (1.30 nm²) that is 27.5 Å high.", "dft": "Plane-wave PAW DFT in our DFT code, with a cutoff of 570 eV (around which the plane waves fade out), a 2×2 mesh of k-points shifted from Γ by 0.5 and 0.5 of a step, Gaussian smearing of 0.02 eV and a dipole correction. Each gas is one molecule in a box, at the same cutoff. Structures were converged on r²SCAN+rVV10's own forces, to 0.03 eV/Å unless a doubt says otherwise, by our optimiser, in which a learned potential only chooses the next point. Each energy is then a single point with a search for lower electronic states, magnetic ones included. The values in HSE06-D3(BJ), rev-vdW-DF2, RPBE and ωB97M-V are such single points on r²SCAN+rVV10's structures, and not those methods' own minima or saddles. RPBE has no dispersion term, so can put a state that dispersion binds, as it does a large adsorbed molecule, far too high.", "search": "Paths were searched with the potential PET-MAD (PET-MAD-S 1.6, learned from r²SCAN without spin), with D3(BJ) added. From 1 choice of reacting atoms it relaxed 112 poses with the bonds half made, tried to climb from 21 of them to saddles, and drove the bonds from 10 other starts, and found 24 paths, repeats included. 3 of the lowest paths were then tried in DFT. The record gives one that runs downhill from the gas if there is one, and otherwise the lowest, preferring those without side reactions. Each saddle has a negative curvature in DFT, and was followed down on both sides. A lower path, or another reaction altogether, may exist. Any barrier between the gas and the path's start wasn't searched for in DFT.", "zero_point_terms": "They are harmonic, from the vibrations of 11 atoms at and around the reacting bonds, with all the others held. Each is for r²SCAN+rVV10's own states, and needn't suit a method whose value is between others. ", "warnings": "The optimiser's points go through the program's interface for dynamics, which can warn of a trajectory's energy whenever the search jumps to an unrelated structure. A real change of electronic state at a given structure shows against its single point, and is then listed as a doubt."}, "known_errors": ["This sort of step hasn't been checked against measurements. Where 17 of our saddles' energies from the gas were set against experiments, mostly for small molecules on silicon and metals, r²SCAN+rVV10 was off by 0.38 eV on average (70% of their mean size), and too low in 16. On the same structures the error was 0.30 eV (55%) in rev-vdW-DF2, 0.28 eV (51%) in RPBE.", "In 94 random steps of this kind, a second search with two to four times the tries found a path more than 0.1 eV lower, or one with no barrier, in 6, where barriers averaged 1.0 eV. Six slower ones hadn't ended, and neither search can find a mechanism that wasn't among its routes.", "On our structures, mostly of non-metals, VASP's single points repeated 133 of r²SCAN+rVV10's barriers to 0.008 eV on average (1% of their mean size), and 159 reaction energies to 0.012 eV (1%). A finer k-mesh moved such values by under 0.01 eV on average (under 1%), and by 0.17 eV at most.", "Energies are electronic ones, extrapolated to no smearing, with no zero-point, thermal or entropy terms and no spin–orbit coupling. They hold for this slab and coverage, and the slab's size wasn't varied for this case."], "doubts": ["Some of these results are doubtful; see the notes after them."], "reacting_bonds": {"site_and_mechanism": "the molecule's H atom bonds to the surface group's H atom, and the rest of the molecule stays on the surface", "bonds_to_form": ["H129–H125"], "bonds_to_break": ["N128–H129", "In6–H125"], "pairs_that_the_search_drew_together": ["N128–In6"]}, "outcome": "Two saddles were found on the path.", "values": [{"quantity": "barrier", "definition": "The energy of saddle 2 less that of intermediate 1. It's the path's largest rise from a minimum to a later saddle.", "eV": {"r²SCAN+rVV10": 0.86, "HSE06-D3(BJ)": 0.94, "rev-vdW-DF2": 0.79, "RPBE": 0.79, "ωB97M-V": 0.98}, "agreement": "The slab's 4 methods with dispersion span 0.19 eV, or 22% of r²SCAN+rVV10's value.", "zero_point_term_to_add_eV": {"r²SCAN+rVV10": -0.13}}, {"quantity": "saddle's energy from the gas", "definition": "The energy of saddle 2 less that of the reactants apart. It's negative where the saddle lies below the gas's level.", "eV": {"r²SCAN+rVV10": -1.12, "HSE06-D3(BJ)": -1.01, "rev-vdW-DF2": -0.92, "RPBE": -0.18, "ωB97M-V": -1.02}, "agreement": "The slab's 4 methods with dispersion agree on the sign, and span 0.20 eV, or 18% of r²SCAN+rVV10's value. RPBE, without dispersion, has the same sign as r²SCAN+rVV10.", "zero_point_term_to_add_eV": {"r²SCAN+rVV10": -0.02}}, {"quantity": "reverse barrier, out of an earlier well", "definition": "The energy of saddle 1 less that of intermediate 1. It's the largest such rise on the way back from the path's end. Intermediate 1 comes before the step's own change is complete, and from the path's end back to it the largest rise is only 0.01 eV in r²SCAN+rVV10.", "eV": {"r²SCAN+rVV10": 0.7, "HSE06-D3(BJ)": 0.74, "rev-vdW-DF2": 0.67, "RPBE": 0.63, "ωB97M-V": 0.79}, "agreement": "The slab's 4 methods with dispersion span 0.12 eV, or 17% of r²SCAN+rVV10's value.", "zero_point_term_to_add_eV": {"r²SCAN+rVV10": -0.02}}, {"quantity": "largest rise", "definition": "Each method's own largest rise from one state to a later one, between the reactants and the products, among the states that it calculated. In r²SCAN+rVV10 it's from intermediate 1 to the products apart.", "eV": {"r²SCAN+rVV10": 0.89, "HSE06-D3(BJ)": 1.04, "rev-vdW-DF2": 0.79, "RPBE": 0.79, "ωB97M-V": 1.01}, "agreement": "The slab's 4 methods with dispersion span 0.25 eV, or 28% of r²SCAN+rVV10's value.", "zero_point_term_to_add_eV": {"r²SCAN+rVV10": -0.24}}, {"quantity": "adsorption energy", "definition": "The energy of intermediate 1 less that of the reactants apart. It's negative where the gas binds. The value includes a change of the surface's own, in which In4–H119 parted. Only places near the reacting sites were searched.", "eV": {"r²SCAN+rVV10": -1.98, "HSE06-D3(BJ)": -1.94, "rev-vdW-DF2": -1.71, "RPBE": -0.97, "ωB97M-V": -2.0}, "agreement": "The slab's 4 methods with dispersion agree on the sign, and span 0.29 eV, or 15% of r²SCAN+rVV10's value. RPBE, without dispersion, has the same sign as r²SCAN+rVV10.", "zero_point_term_to_add_eV": {"r²SCAN+rVV10": 0.11}}, {"quantity": "reaction energy", "definition": "The energy of the products apart less that of the reactants apart. It's negative where the step releases energy. The surface after was relaxed from this path's end, and may not be in its lowest form.", "eV": {"r²SCAN+rVV10": -1.09, "HSE06-D3(BJ)": -0.9, "rev-vdW-DF2": -0.99, "RPBE": -0.46, "ωB97M-V": -1.0}, "agreement": "The slab's 4 methods with dispersion agree on the sign, and span 0.19 eV, or 17% of r²SCAN+rVV10's value. RPBE, without dispersion, has the same sign as r²SCAN+rVV10.", "zero_point_term_to_add_eV": {"r²SCAN+rVV10": -0.13}}, {"quantity": "reaction energy to the lowest product found", "definition": "The same equation's energy, to the lowest product of a separate search over sites and conformers, which a learned potential proposed and DFT relaxed. No path to that product was calculated. This case's series take this value. In it In1 is bonded to N16, N13, N23 and N128; In6 is bonded to N16, N17, N20 and N128; N128 is bonded to H130, N127, In6 and In1. It's also held by In3–N127.", "eV": {"r²SCAN+rVV10": -1.45, "HSE06-D3(BJ)": -1.27, "rev-vdW-DF2": -1.27, "RPBE": -0.69, "ωB97M-V": -1.37}, "agreement": "The slab's 4 methods with dispersion agree on the sign, and span 0.18 eV, or 12% of r²SCAN+rVV10's value. RPBE, without dispersion, has the same sign as r²SCAN+rVV10."}, {"quantity": "reaction energy before anything leaves", "definition": "The energy of the path's end less that of the reactants apart.", "eV": {"r²SCAN+rVV10": -1.14, "HSE06-D3(BJ)": -1.03, "rev-vdW-DF2": -0.95, "RPBE": -0.25, "ωB97M-V": -1.1}, "agreement": "The slab's 4 methods with dispersion agree on the sign, and span 0.19 eV, or 17% of r²SCAN+rVV10's value. RPBE, without dispersion, has the same sign as r²SCAN+rVV10.", "zero_point_term_to_add_eV": {"r²SCAN+rVV10": -0.03}}, {"quantity": "desorption energy of what leaves", "definition": "The energy of the products apart less that of the path's end. It includes the surface's relaxation afterwards, and no barrier to it was searched for.", "eV": {"r²SCAN+rVV10": 0.04, "HSE06-D3(BJ)": 0.13, "rev-vdW-DF2": -0.04, "RPBE": -0.22, "ωB97M-V": 0.1}, "agreement": "The slab's 4 methods with dispersion disagree on the sign, and span 0.17 eV. RPBE, without dispersion, has the opposite sign to r²SCAN+rVV10.", "zero_point_term_to_add_eV": {"r²SCAN+rVV10": -0.1}}], "rate_constants": {"about": "log₁₀ of rates in s⁻¹ over one saddle at one site, by harmonic transition-state theory. Each takes its method's energies, and r²SCAN+rVV10's quantum vibrations of the atoms that the zero-point terms cover, with those under 50 cm⁻¹ raised to that. The spread is that of the methods with dispersion. It isn't the whole error, since tunnelling, other paths, anharmonic motion and the other atoms' entropy are left out. None is given where a barrier is too low for the theory, or from a molecule that the method binds by under 3kT. They haven't been checked against measurements, and aren't rates of growth or etching.", "tables": [{"of": "From intermediate 1 over saddle 2. The molecule can desorb instead, so this doesn't rank gases by how readily they react.", "rates": [{"celsius": 400, "log10_per_second": {"r²SCAN+rVV10": 7.4, "HSE06-D3(BJ)": 6.8, "rev-vdW-DF2": 7.9, "RPBE": 7.9, "ωB97M-V": 6.5}, "spread_in_decades": 1.4}, {"celsius": 550, "log10_per_second": {"r²SCAN+rVV10": 8.5, "HSE06-D3(BJ)": 8.0, "rev-vdW-DF2": 8.9, "RPBE": 8.9, "ωB97M-V": 7.7}, "spread_in_decades": 1.2}, {"celsius": 700, "log10_per_second": {"r²SCAN+rVV10": 9.2, "HSE06-D3(BJ)": 8.8, "rev-vdW-DF2": 9.6, "RPBE": 9.6, "ωB97M-V": 8.6}, "spread_in_decades": 1.0}]}]}, "states": {"about": "All of these are r²SCAN+rVV10's, unless a key names another method. An atom's number is its place in the cell, and a bonded neighbour is any atom within about 1.3 times the sum of the covalent radii, which at a saddle can be a mere contact. Energies count from the surface before the step, with any arriving gas far away. An imaginary wavenumber is from DFT's curvature along a direction that the optimiser's model gave, so its size is a lower limit. Stiff vibrations are the harmonic ones above 1300 cm⁻¹, of the atoms around the reacting bonds alone. A slab's gap and edges are those of the whole thin slab at its k-points, surface states and underside included, so they aren't the material's own. Those points omit Γ, so they can overstate even the slab's gap, and serve only to compare states. Where a molecule has no bound empty level, its LUMO is a state of its box. The dipole is the whole cell's, and is positive where its positive end is on top.", "in_order": [{"state": "the surface before the step", "is": "a minimum", "lengths_Å": {"In6–H125": 1.73}, "stiff_vibrations_per_cm": [1778], "bonded_neighbours_Å": {"In6": "H125 1.73, N17 2.18, N16 2.20, N20 2.20", "H125": "In6 1.73"}, "bader_charges_e": {"In6": 1.39, "H125": -0.34}, "gap_eV": {"r²SCAN+rVV10": 1.37, "HSE06-D3(BJ)": 1.99}, "band_edges_from_the_vacuum_eV": {"r²SCAN+rVV10": {"highest_filled": -6.63, "lowest_empty": -5.27}, "HSE06-D3(BJ)": {"highest_filled": -7.07, "lowest_empty": -5.08}}, "dipole_e_Å": 0.76}, {"state": "the arriving gas", "is": "a molecule of N₂H₄", "lengths_Å": {"N128–H129": 1.01}, "stiff_vibrations_per_cm": [1305, 1338, 1673, 1688, 3439, 3453, 3548, 3554], "bonded_neighbours_Å": {"N128": "H129 1.01, H130 1.02, N127 1.43", "H129": "N128 1.01"}, "bader_charges_e": {"N128": -0.69, "H129": 0.35}, "homo_lumo_gap_eV": {"r²SCAN+rVV10": 5.76, "HSE06-D3(BJ)": 6.3}}, {"state": "the path's start", "is": "a minimum", "energy_eV": -1.64, "lengths_Å": {"H129–H125": 2.13, "N128–H129": 1.02, "In6–H125": 1.75, "N128–In6": 4.11}, "bonded_neighbours_Å": {"In6": "H125 1.75, N17 2.18, N16 2.19, N20 2.19", "H125": "In6 1.75", "N128": "H130 1.02, H129 1.02, N127 1.44", "H129": "N128 1.02"}, "bader_charges_e": {"In6": 1.41, "H125": -0.38, "N128": -0.68, "H129": 0.39, "sum over the atoms from the gas": 0.1}, "gap_eV": {"r²SCAN+rVV10": 1.38, "HSE06-D3(BJ)": 2.01}, "dipole_e_Å": 1.27, "other_bonds_since_the_reactants": "In1–N127 formed"}, {"state": "saddle 1", "is": "a saddle", "energy_eV": -1.28, "lengths_Å": {"H129–H125": 1.86, "N128–H129": 1.03, "In6–H125": 1.77, "N128–In6": 3.67}, "angles_deg": {"N128–H129–H125": 160, "In6–H125–H129": 109}, "imaginary_wavenumber_per_cm": 141, "stiff_vibrations_per_cm": [1430, 1622, 1626, 1647, 3295, 3310, 3460, 3478], "bonded_neighbours_Å": {"In6": "H125 1.77, N17 2.17, N20 2.17, N16 2.20", "H125": "In6 1.77", "N128": "H130 1.02, H129 1.03, N127 1.45, In4 2.59", "H129": "N128 1.03"}, "bader_charges_e": {"In6": 1.42, "H125": -0.41, "N128": -0.75, "H129": 0.42}, "gap_eV": {"r²SCAN+rVV10": 1.4, "HSE06-D3(BJ)": 2.02}, "dipole_e_Å": 1.54, "other_bonds_since_the_reactants": "In1–N127 and In4–N128 formed"}, {"state": "intermediate 1", "is": "a minimum", "energy_eV": -1.98, "lengths_Å": {"H129–H125": 1.82, "N128–H129": 1.03, "In6–H125": 1.77, "N128–In6": 3.62}, "stiff_vibrations_per_cm": [1442, 1611, 1624, 1642, 3250, 3258, 3464, 3466], "bonded_neighbours_Å": {"In6": "H125 1.77, N17 2.15, N20 2.18, N16 2.19", "H125": "In6 1.77", "N128": "H130 1.02, H129 1.03, N127 1.45, In4 2.45", "H129": "N128 1.03"}, "bader_charges_e": {"In6": 1.43, "H125": -0.41, "N128": -0.77, "H129": 0.43}, "gap_eV": {"r²SCAN+rVV10": 1.4, "HSE06-D3(BJ)": 2.02}, "dipole_e_Å": 1.47, "other_bonds_since_the_reactants": "In1–N127, In4–N128 and In5–H119 formed, and In4–H119 parted"}, {"state": "saddle 2", "is": "a saddle", "energy_eV": -1.12, "lengths_Å": {"H129–H125": 0.8, "N128–H129": 1.87, "In6–H125": 2.23, "N128–In6": 3.65}, "angles_deg": {"N128–H129–H125": 169, "In6–H125–H129": 97}, "imaginary_wavenumber_per_cm": 141, "stiff_vibrations_per_cm": [1406, 1627, 3314, 3390, 3434, 3463], "bonded_neighbours_Å": {"In6": "N17 2.10, N16 2.10, N20 2.12", "H125": "H129 0.80", "N128": "H130 1.02, N127 1.46, In4 2.19", "H129": "H125 0.80"}, "bader_charges_e": {"In6": 1.51, "H125": -0.19, "N128": -0.82, "H129": 0.17}, "gap_eV": {"r²SCAN+rVV10": 1.38, "HSE06-D3(BJ)": 2.01}, "dipole_e_Å": 1.28, "other_bonds_since_the_reactants": "In1–N127, In4–N128 and In5–H119 formed, and In4–H119 parted"}, {"state": "the path's end", "is": "a minimum", "energy_eV": -1.14, "lengths_Å": {"H129–H125": 0.76, "N128–H129": 2.35, "In6–H125": 2.5, "N128–In6": 3.68}, "stiff_vibrations_per_cm": [1414, 1628, 3310, 3437, 3465, 4065], "bonded_neighbours_Å": {"In6": "N16 2.09, N17 2.09, N20 2.11", "H125": "H129 0.76", "N128": "H130 1.02, N127 1.46, In4 2.16", "H129": "H125 0.76"}, "bader_charges_e": {"In6": 1.51, "H125": -0.05, "N128": -0.83, "H129": 0.05}, "gap_eV": {"r²SCAN+rVV10": 1.38, "HSE06-D3(BJ)": 2.0}, "dipole_e_Å": 1.25, "other_bonds_since_the_reactants": "In1–N127, In4–N128 and In5–H119 formed, and In4–H119 parted"}, {"state": "the surface after the step", "is": "a minimum", "lengths_Å": {"N128–In6": 2.37}, "stiff_vibrations_per_cm": [1363, 1641, 3392, 3422, 3470], "bonded_neighbours_Å": {"In6": "N16 2.14, N17 2.14, N20 2.15, N128 2.37", "N128": "H130 1.02, N127 1.47, In6 2.37, In4 2.40"}, "bader_charges_e": {"In6": 1.54, "N128": -0.84}, "gap_eV": {"r²SCAN+rVV10": 1.37, "HSE06-D3(BJ)": 2.0}, "band_edges_from_the_vacuum_eV": {"r²SCAN+rVV10": {"highest_filled": -5.84, "lowest_empty": -4.47}, "HSE06-D3(BJ)": {"highest_filled": -6.28, "lowest_empty": -4.29}}, "dipole_e_Å": 1.35, "other_bonds_since_the_reactants": "In1–N127, In4–N128 and In5–H119 formed, and In4–H119 parted"}, {"state": "the leaving gas", "is": "a molecule of H₂", "lengths_Å": {"H129–H125": 0.74}, "stiff_vibrations_per_cm": [4429], "bonded_neighbours_Å": {"H125": "H129 0.74", "H129": "H125 0.74"}, "bader_charges_e": {"H125": 0.0, "H129": 0.0}, "homo_lumo_gap_eV": {"r²SCAN+rVV10": 10.91, "HSE06-D3(BJ)": 11.49}}]}, "structures": {"about": "Positions in Å of the reacting groups and the atoms that hold them, with the vacuum along +z. The slab is periodic in its plane, so two bonded atoms may be printed a cell apart. The minima and saddles are r²SCAN+rVV10's.", "the path's start": "In1 4.07 -0.01 17.11; In4 7.16 1.75 17.40; In6 4.07 3.53 17.37; N16 5.12 1.78 16.59; N17 2.04 3.54 16.57; N20 5.12 5.27 16.56; H125 4.11 3.48 19.12; N127 3.72 -0.15 19.38; N128 4.65 0.60 20.19; H129 4.68 1.54 19.82; H130 4.29 0.66 21.14; H131 3.83 -1.13 19.61; H132 2.74 0.10 19.56", "saddle 1": "In1 4.14 0.02 17.06; In4 7.28 1.78 17.32; In6 4.08 3.53 17.33; N16 5.21 1.80 16.56; N17 2.05 3.53 16.59; N20 5.10 5.29 16.55; H125 4.21 3.40 19.08; N127 4.91 0.12 19.31; N128 5.92 1.15 19.43; H129 5.41 2.04 19.50; H130 6.45 1.02 20.29; H131 5.41 -0.78 19.41; H132 4.23 0.18 20.06", "saddle 2": "In1 4.13 0.01 17.10; In4 7.10 1.74 17.23; In6 4.05 3.54 16.94; N16 5.09 1.79 16.41; N17 1.99 3.54 16.55; N20 5.14 5.31 16.54; H125 4.23 3.38 19.16; N127 5.12 0.41 19.20; N128 6.10 1.48 19.15; H129 4.86 2.89 19.17; H130 6.67 1.41 19.99; H131 5.57 -0.48 19.46; H132 4.43 0.62 19.92", "the path's end": "In1 4.14 0.01 17.12; In4 7.10 1.74 17.25; In6 4.06 3.54 16.88; N16 5.10 1.78 16.40; N17 1.99 3.54 16.54; N20 5.14 5.31 16.54; H125 3.79 3.51 19.37; N127 5.12 0.41 19.20; N128 6.10 1.49 19.15; H129 4.46 3.16 19.35; H130 6.69 1.38 19.98; H131 5.55 -0.48 19.47; H132 4.43 0.64 19.91"}, "notes_on_the_results": {"doubts": ["By intermediate 1, In5–H119 formed too. The equation doesn't show that, and the energies include it.", "In the lowest product the cover has rearranged too: In5–H126 formed, and In3–H126 parted. The equation doesn't show that, and its energy includes it."]}, "run_times": ["relaxations with the learned potential PET-MAD and D3(BJ) (126 atoms): 32 s on 8 vCPUs (Intel Xeon).", "search for the step's paths with the learned potential PET-MAD and D3(BJ), 2 runs (132 atoms): 1,729 to 2,872 s each on 16 vCPUs (AMD EPYC).", "r²SCAN+rVV10 relaxation in our DFT code, with the learned potential PET-MAD choosing the steps, 6 runs (126 to 132 atoms): 68 to 196 s each on 16 vCPUs (AMD EPYC, AMD EPYC 9755).", "r²SCAN+rVV10 single point in our DFT code, with a search for lower electronic states, 11 runs (126 to 132 atoms): 149 to 410 s each on 16 vCPUs (AMD EPYC, Intel Xeon, Intel Xeon 6975P-C).", "r²SCAN+rVV10 relaxation of a molecule in our DFT code, with the learned potential PET-MAD choosing the steps, 2 runs (2 to 6 atoms): 13 to 15 s each on 8 vCPUs (AMD EPYC).", "r²SCAN+rVV10 single point of a molecule in our DFT code, with a search for lower electronic states, 2 runs (2 to 6 atoms): 13 to 25 s each on 8 vCPUs (AMD EPYC, AMD EPYC 9755).", "r²SCAN+rVV10 search for saddles and their ends in our DFT code, with the learned potential PET-MAD choosing the steps (132 atoms): 2,941 s on 16 vCPUs (AMD EPYC).", "search for the lowest product with the learned potential PET-MAD and D3(BJ), 2 runs (132 atoms): 222 to 291 s each on 16 vCPUs (Intel Xeon).", "rev-vdW-DF2 single point in our DFT code, with a search for lower electronic states, 3 runs (126 to 130 atoms): 180 to 213 s each on 16 vCPUs (Intel Xeon).", "RPBE single point in our DFT code, with a search for lower electronic states, 3 runs (126 to 130 atoms): 122 to 194 s each on 16 vCPUs (AMD EPYC, Intel Xeon).", "HSE06-D3(BJ) single point in our DFT code, with a search for lower electronic states, 2 runs (130 atoms): 31 to 39 s each on one H100.", "ωB97M-V single point in our DFT code, with a search for lower electronic states, 3 runs (126 to 130 atoms): 76 to 80 s each on one H100.", "rev-vdW-DF2 single point of a molecule in our DFT code, with a search for lower electronic states, 2 runs (2 to 6 atoms): 14 to 37 s each on 8 vCPUs (AMD EPYC 9755, Intel Xeon).", "RPBE single point of a molecule in our DFT code, with a search for lower electronic states, 2 runs (2 to 6 atoms): 6 to 21 s each on 8 vCPUs (AMD EPYC 9755, Intel Xeon).", "HSE06-D3(BJ) single point of a molecule in our DFT code, with a search for lower electronic states, 2 runs (2 to 6 atoms): 15 to 41 s each on 8 vCPUs (AMD EPYC, Intel Xeon).", "ωB97M-V single point of a molecule in our DFT code, with a search for lower electronic states, 2 runs (2 to 6 atoms): 58 to 73 s each on 8 vCPUs (AMD EPYC 9755, Intel Xeon).", "HSE06-D3(BJ) single point in our DFT code, with a search for lower electronic states (126 atoms): 1,958 s on 16 vCPUs (Intel Xeon).", "rev-vdW-DF2 single points on 6 structures in our DFT code, with a search for lower electronic states (132 atoms): 1,460 s on 16 vCPUs (AMD EPYC).", "RPBE single points on 6 structures in our DFT code, with a search for lower electronic states (132 atoms): 1,211 s on 16 vCPUs (AMD EPYC).", "HSE06-D3(BJ) single points on 6 structures in our DFT code, with a search for lower electronic states (132 atoms): 170 s on one H100.", "ωB97M-V single points on 6 structures in our DFT code, with a search for lower electronic states (132 atoms): 470 s on one H100.", "r²SCAN+rVV10 force constants by finite differences in our DFT code, 7 runs (126 to 132 atoms): 609 to 3,665 s each on 16 vCPUs (AMD EPYC, Intel Xeon).", "r²SCAN+rVV10 force constants by finite differences in our DFT code, 2 runs (2 to 6 atoms): 34 to 208 s each on 8 vCPUs (AMD EPYC 9755)."]}